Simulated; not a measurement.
{"formula": "Fe6AlSn", "space_group": "P4/mmm", "property": "relaxed structure and formation energy", "method": {"name": "r²SCAN", "program": "dft", "known_error": "On magnetic metals in our tests, it missed measured formation enthalpies by 0.08 eV per atom and volumes by 2% on average. Its competing phases and elements may have used one too. Put on one zero, their energies agreed within 0.13 meV per atom in nine of ten, but about one magnetic run in fifty ended in another state."}, "notes": ["A learned potential took the relaxation's first steps, and DFT finished it. No distortion of lower symmetry was looked for, except any that an order of spins or orbitals brings, so the crystal may be unstable against one.", "The values with spin–orbit coupling rest on a further run, with no atom moved and the spins started along c. All the others leave it out.", "The hull is built from a list of measured and predicted phases of these elements, in the same method. Most of those were relaxed by a learned potential and then loosely by DFT, which in a few left the potential's cell as it was.", "In our tests the cohesive energies of 22 transition metals missed by 0.4 eV per atom on average, and a compound carries its elements' errors in proportion.", "The states at the Fermi level are averaged over about 0.1 eV.", "A label such as Fe1 counts that element's sites, in the structure's order.", "Our list of phases has no other structure of this formula, so none was compared.", "r²SCAN puts the magnetic metals Cr, Fe and Co too low in energy beside many of their compounds, so one that has been made can seem unstable, most of all where that element is among its competing phases. In our tests, the formation energies of CoSb, Co₂P, Zr₂Co, HfCo₂, FeGe, FeSi and Cr₃Si lay about 0.1 to 0.2 eV per atom above measured ones, but those of Pt's alloys with Cr or Fe (CrPt₃, FePt, FePt₃ and Fe₃Pt) lay about as far below. r²SCAN puts grey tin, the reference for Sn, about 0.1 eV per atom too far below white tin, the metal (against the real difference in Mehl et al., arXiv:2010.07168). So a metal's formation energy can be about 0.1 eV too high for each Sn atom, as our fit to measured intermetallics also finds, with a wide scatter. That changes its energy above the hull only where elemental Sn is a competing phase.", "r²SCAN can give a metal moments that are too large, or that the real one lacks, and can choose the wrong order."], "caution": "Some of these results are doubtful; see the notes after them.", "values": {"formation_energy_eV_per_atom": -0.017, "energy_above_hull_meV_per_atom": 86, "cohesive_energy_eV_per_atom": 4.37, "band_gap_eV": 0.0, "states_at_fermi_level_per_eV_per_atom": 0.5, "unenhanced_sommerfeld_coefficient_mJ_per_K2_per_mol_of_atoms": 1.18, "density_g_per_cm3": 7.69, "volume_Å3_per_atom": 12.98, "magnetic_order": "ferromagnetic", "kind_of_order_is_decided_in_this_method": true, "net_moment_μB_per_formula_unit": 15.2, "formation_energy_with_spin_orbit_eV_per_atom": -0.017, "band_gap_with_spin_orbit_eV": 0.0, "states_at_fermi_level_with_spin_orbit_per_eV_per_atom": 0.51, "dimensions_of_bonding": 3, "is_polar": false, "nearest_neighbours_Å": {"Fe–Al": 2.53, "Fe–Fe": 2.53, "Fe–Sn": 2.65}, "neighbours": {"Fe1": "8 Fe at 2.65 Å and 4 Sn at 2.77 Å [cuboctahedron]", "Fe2": "8 Fe at 2.53 Å and 4 Al at 2.77 Å [cuboctahedron]", "Fe3": "8 Fe (2 at 2.53, 2 at 2.65 and 4 at 2.77 Å), 2 Al at 2.53 Å and 2 Sn at 2.65 Å [cuboctahedron]", "Al": "12 Fe (8 at 2.53 and 4 at 2.77 Å) [cuboctahedron]", "Sn": "12 Fe (8 at 2.65 and 4 at 2.77 Å) [cuboctahedron]"}, "shortest_distances_of_other_pairs_Å": {"Al–Al": 3.92, "Sn–Sn": 3.92}, "lowest_mixture_of_other_formulas": [{"formula": "Fe5Al", "space_group": "C2/m", "share_of_atoms": 0.75, "formation_energy_eV_per_atom": -0.138, "structure_is_by_analogy": true}, {"formula": "Fe", "share_of_atoms": 0.125}, {"formula": "Sn", "share_of_atoms": 0.125}], "energy_above_that_mixture_meV_per_atom": 86}, "structure": {"cell": {"a": 3.92, "c": 6.76}, "sites": [["Fe", "1a", 0, 0, 0], ["Fe", "1d", 0.5, 0.5, 0.5], ["Fe", "4i", 0, 0.5, 0.2638], ["Al", "1b", 0, 0, 0.5], ["Sn", "1c", 0.5, 0.5, 0]], "relaxed_in": "r²SCAN", "before_relaxation": {"source": "a calculated one from the Open Quantum Materials Database", "space_group": "P4/mmm", "cell": {"a": 4.133, "c": 5.856}, "sites": [["Fe", "1a", 0, 0, 0], ["Fe", "1d", 0.5, 0.5, 0.5], ["Fe", "4i", 0, 0.5, 0.2656], ["Al", "1b", 0, 0, 0.5], ["Sn", "1c", 0.5, 0.5, 0]]}}, "notes_on_the_results": {"notes": ["The crystal's relaxation moved far from the starting structure.", "The formation energy is relative to ferromagnetic bcc Fe, fcc Al and grey Sn."]}, "run_times": {"relaxation_and_ground_state": ["The learned potential PET-OMat, first guess at the structure, which DFT may not use (8 atoms): 18 s on 4 vCPUs (AMD EPYC).", "r²SCAN single point, 25 runs: from 5 s (8 atoms, 96 k-points, spin-polarised) to 86 s (16 atoms, 420 k-points, spin-polarised) on 4 vCPUs, summing to 8.3 min.", "r²SCAN single point, 3 runs (16 atoms, spin-polarised): from 10 s (200 k-points, light settings) to 22 s (432 k-points) on 16 vCPUs, summing to 48 s.", "r²SCAN relaxation, 4 runs (spin-polarised): from 26 s (8 atoms, 384 k-points, 5 steps) to 2.2 min (16 atoms, 192 k-points, 6 steps) on 4 vCPUs, summing to 4.3 min.", "r²SCAN relaxation, 2 runs (16 atoms, spin-polarised): 19 s (196 k-points, 6 steps) and 41 s (180 k-points, 12 steps) on 16 vCPUs (AMD EPYC).", "r²SCAN single point (8 atoms, 392 k-points, spin-polarised, light settings): 16 s on 4 vCPUs (AMD EPYC 9R45).", "r²SCAN single point with band energies (8 atoms, 810 k-points, bands at 205 k-points, spin-polarised): 11 s on 16 vCPUs (Intel Xeon).", "r²SCAN single point with density of states (8 atoms, 216 k-points, 1,728-point k-mesh for the density of states, spin-polarised): 13 s on 16 vCPUs (Intel Xeon).", "r²SCAN+SOC single point with density of states (8 atoms, 216 k-points, 1,728-point k-mesh for the density of states): 50 s on 16 vCPUs (AMD EPYC).", "Together these used 1.7 vCPU-hours."]}}